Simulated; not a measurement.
{"formula": "Ba3Lu4O9", "space_group": "R3", "property": "point defect", "of": {"defect": "O vacancy", "site": ["O", "9b", 0.0009, 0.5412, 0.5808]}, "method": {"name": "DD-RSH-CAM supercell at one k-point, with the atoms relaxed from where r²SCAN left them after a search in PBEsol, and corrected for its size, with r²SCAN's changes of energy in a larger supercell of 176 atoms", "program": "VASP 6.6.1, with our DFT code for the band gap and the permittivities, and pydefect 0.10.1 for the correction", "known_error": "Seven anion vacancies' levels were 0.2 eV from measured ones on average; those tests had no larger supercell and no relaxation in the hybrid."}, "notes": ["An element's sites are numbered in the order in which the structure lists them.", "In our tests on nine oxides of Zn, Cd or main-group metals, DD-RSH-CAM's gap was always wider than the measured one, by 0.7 eV on average. So this gap may be too wide, and levels may lie nearer one edge or both than is given.", "The remaining notes are on the crystal's structure and ground state.", "The gap in r²SCAN is typically 20 to 30% too narrow, by our tests."], "caution": "Some of these results are doubtful; see the notes after them.", "values": {"host_band_gap_eV": 6.42, "stable_charges": [2, 1, 0], "further_charges_may_be_stable": true, "transition_levels": [{"charges": "+2/+1", "above_valence_band_eV": 4.11, "below_conduction_band_eV": 2.31}, {"charges": "+1/0", "above_valence_band_eV": 4.89, "below_conduction_band_eV": 1.53}], "capture_of_a_carrier": {"charge_before": 1, "captures": "hole", "zero_phonon_line_eV": 4.11, "relaxation_energy_eV": 1.18, "mean_phonon_energy_meV": 39, "huang_rhys_factor": 30.3, "classical_barrier_to_nonradiative_capture_eV": 1.81, "emission_peak_if_radiative_eV": 2.93, "emission_width_at_300_K_eV": 0.63}}, "structure": {"cell": {"a": 5.999, "c": 24.866}, "sites": [["Ba", "3a", 0, 0, 0], ["Ba", "3a", 0, 0, 0.1617], ["Ba", "3a", 0, 0, 0.5829], ["Lu", "3a", 0, 0, 0.2987], ["Lu", "3a", 0, 0, 0.4233], ["Lu", "3a", 0, 0, 0.7373], ["Lu", "3a", 0, 0, 0.8623], ["O", "9b", 0.0009, 0.5412, 0.5808], ["O", "9b", 0.0137, 0.443, 0.0247], ["O", "9b", 0.1134, 0.7646, 0.4683]], "relaxed_in": "r²SCAN", "starting_structure": "a calculated one from the Materials Project"}, "ground_state": {"method": "r²SCAN", "program": "our DFT code", "energy_above_hull_meV_per_atom": 0, "magnetic_order": "none"}, "notes_on_the_results": {"notes": ["Charges from +2 to 0 were calculated, in a supercell of 64 atoms whose images lie 10.8 Å apart. There, at one mean-value k-point, away from Γ, VASP relaxed 28 defect structures with PBEsol, and then, with r²SCAN, the best at each charge that the defect held. A relaxation stops, often at its first step in the second functional, once it is predicted to gain under 4 meV more in the first or 8 meV in the second, and that gain is counted. One that runs out of steps may have up to 50 meV left. The size correction (after Kumagai and Oba) uses a static permittivity of 19 to 45 by axis. Each of three sites of O had its own search through the charges. The numbers here are for the site O1, on which the defect costs least in r²SCAN, to within 0.1 eV, in mid-gap.", "VASP then relaxed the perfect cell and three of the defect's structures in DD-RSH-CAM, on the same lattice. The perfect cell's atoms moved by up to 0.03 Å, which gained 0.07 eV, and the defect's structures were given the same moves beforehand. The valence-band top is the perfect cell's highest level, moved by r²SCAN's step from its k-point to the true top. The gap of 6.42 eV is DD-RSH-CAM's by our DFT code on r²SCAN's structure, plus the 0.13 eV by which relaxing widened it at the cell's k-point. DD-RSH-CAM's share of exact exchange falls from 100% at short range to 25% at long range, which is the inverse of the crystal's electronic permittivity, and is half way between at 0.3 Å.", "With r²SCAN, VASP also relaxed the states that are stable or nearly so in a larger supercell, of 176 atoms whose images lie 15.0 Å apart, and corrected them likewise. That changed their energies by −0.15 eV at +2, +0.01 eV at +1 and +0.08 eV at 0. DD-RSH-CAM wasn't run in that cell, and its energies at those charges are given the same changes. A still larger cell might move a level by up to as much again, either way.", "As the Fermi level rises through the gap, the defect's charge goes from +2 to +1, then 0. (+2/+1) lies 4.11 eV above the valence-band top and 2.31 eV below the conduction-band bottom. (+1/0) lies 4.89 eV above the valence-band top and 1.53 eV below the conduction-band bottom.", "Counting from the valence-band top, the study from r²SCAN's energies, in HSE06's gap of 5.0 eV, has (+2/+1) at 3.13 eV; (+1/0) at 3.92 eV. That puts (+2/+1) 1.87 eV and (+1/0) 1.07 eV below HSE06's conduction-band bottom.", "At a charge of +2, its 2 nearest Lu (at first 2.17 Å away) move about 0.2 Å outwards. At a charge of +1, with one unpaired electron and 67% of the atoms' spin on two Lu and three Ba, its 2 nearest Lu (at first 2.17 Å away) move about 0.1 Å outwards. At a charge of 0, its 2 nearest Lu (at first 2.17 Å away) move by under 0.05 Å on average.", "The defect's own relaxation in DD-RSH-CAM gained 0.04 eV at +2, 0.01 eV at +1 and 0.02 eV at 0.", "At a charge of +1 the defect can capture a hole from the valence-band top, which frees 4.11 eV. The atoms then move, by 5.7 amu^½ Å in mass-weighted distance, and give 1.18 eV to phonons, so the emission peaks at 2.93 eV. Of that relaxation, 0.42 eV is the correction for the cell's size, mostly for the ions' polarisation beyond it. The motion and its forces are only those within the cell. By the forces that set off that motion, the phonons' mean energy is 39 meV, and so the Huang–Rhys factor is 30. That makes the band 0.51 eV wide at half its height in the cold, and 0.63 eV at 300 K. The two states' parabolas cross 1.8 eV up, which is the classical barrier to capture without light. Any error in DD-RSH-CAM's gap passes into these energies. Stiff modes rule the phonons' mean energy, so the Huang–Rhys factor is a lower bound. This hybrid's light wasn't checked against measurement.", "No run was made at a negative charge, since the search stops where PBEsol shows no level of the defect's own for more electrons, so such a state isn't ruled out.", "The levels on the other sites are only for information, and are from r²SCAN's energies in the first supercell, counted from HSE06's valence-band top. On O3 it costs 0.08 eV more in mid-gap, and has (+2/+1) at 2.96 eV; (+1/0) at 3.78 eV; (0/−1) at 4.64 eV. On O2 it costs 0.16 eV more in mid-gap, and has (+2/+1) at 2.88 eV; (+1/0) at 3.81 eV; (0/−1) at 4.65 eV. Another site is within 0.1 eV of the cheapest somewhere in the gap, and its acceptor level may differ from the reported site's by over 0.25 eV, so the real crystal may have both sites' levels."]}, "run_times": {"this_property": ["Our DFT code, r²SCAN DFPT permittivity and Born charges with their ground state (16 atoms, 49 k-points, further k-points of its own for the field's response): 17 s on 16 vCPUs (AMD EPYC).", "Our DFT code, RPA@r²SCAN dielectric matrix at one q-point with its ground state (16 atoms, 4 k-points, 1,078 empty bands, 150 eV screening cutoff): 29 s on 16 vCPUs (AMD EPYC).", "Our DFT code, DD-RSH-CAM single point (16 atoms, 25 k-points): 64 s on 16 vCPUs (AMD EPYC).", "Our DFT code, DD-RSH-CAM's screened stand-in single point with band energies (16 atoms, 25 k-points, bands at 5 k-points): 2.5 min on 16 vCPUs (AMD EPYC).", "Our DFT code, r²SCAN single point (16 atoms, 49 k-points): 20 s on 4 vCPUs (Intel Xeon Platinum 8124M).", "Our DFT code, HSE06 single point with band energies (16 atoms, 25 k-points, bands at 5 k-points): 68 s on 16 vCPUs (AMD EPYC).", "Our DFT code, r²SCAN single point with band energies (16 atoms, 81 k-points, bands at 4 k-points): 38 s on 4 vCPUs (Intel Xeon Platinum 8175M).", "Our DFT code, r²SCAN DFPT Γ-point phonons, permittivity and Born charges with their ground state (16 atoms, 49 k-points, further k-points of its own for the field's response): 44 s on 16 vCPUs (AMD EPYC).", "pydefect, finite-size charge corrections, 37 runs: 2 to 4 s each on 4 vCPUs, summing to 87 s.", "Its runs, timed or not, include those on the perfect crystal, and the semilocal search for the defect's structures."]}}